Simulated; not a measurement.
{"formula": "Fe3Co5", "space_group": "C2", "property": "Bader charges", "method": {"name": "r²SCAN, with Bader's analysis of the density", "program": "our DFT code", "known_error": "In our tests on over 100 crystals, our DFT code's and VASP's mean charges of an element differed by 0.01 e in the median, and by about 0.3 e at most, in perchlorates, where our DFT code's match a calculation with all the electrons."}, "notes": ["Sites are numbered by element in the order of the structure's list, and are given only where an element's atoms differ by 0.05 e or more.", "A Bader charge is not an oxidation state: in a salt it's usually smaller, and in an alloy it also counts how the atoms share the space.", "Our own script averages the atoms' charges, and gives any maximum of the density on a bond between two like atoms of a non-metal or metalloid to those atoms.", "Electrons between the atoms, as in an electride, count as an atom's unless the density has a maximum there.", "The remaining notes are on the crystal's structure and ground state.", "r²SCAN puts the magnetic metals Cr, Fe and Co too low in energy beside many of their compounds, so one that has been made can seem unstable, most of all where that element is among its competing phases.", "r²SCAN can give a metal moments that are too large, or that the real one lacks, and can choose the wrong order."], "caution": "The crystal's structure or ground state is in some doubt; see the notes after the results.", "values": {"mean_charges_e": {"Fe": 0.22, "Co": -0.13}, "charges_of_unlike_sites_e": {"Co1": -0.13, "Co2": -0.08, "Co3": -0.13, "Co4": -0.16}, "mean_basin_volumes_Å3": {"Fe": 10.9, "Co": 11.5}}, "structure": {"cell": {"a": 4.896, "b": 8.007, "c": 4.896, "beta": 109.57}, "sites": [["Fe", "2a", 0, 0, 0], ["Fe", "4c", 0.2501, 0.2553, 0.2519], ["Co", "2a", 0, 0.5046, 0], ["Co", "2b", 0, 0.5062, 0.5], ["Co", "2b", 0, 1.0032, 0.5], ["Co", "4c", 0.2512, 0.7539, 0.2495]], "relaxed_in": "r²SCAN", "starting_structure": "a calculated one from the Alexandria database"}, "ground_state": {"method": "r²SCAN", "program": "our DFT code", "energy_above_hull_meV_per_atom": 33, "magnetic_order": "ferromagnetic"}, "notes_on_the_results": {"notes": ["The remaining notes are on the crystal's structure and ground state.", "Another structure of this formula, one from Alexandria in space group Cmmm, lies 18 meV per atom below the crystal."]}, "run_times": {"this_property": ["Our DFT code, r²SCAN single point with Bader charges (8 atoms, 1,000 k-points, spin-polarised): 2.8 min on 16 vCPUs (Intel Xeon)."]}}